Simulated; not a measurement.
{"formula": "BaCaSi", "space_group": "P4/nmm", "property": "phonon spectrum", "method": {"name": "harmonic phonons by finite displacements in r²SCAN", "program": "The DFT code for the forces and phonopy 4.13 for the interpolation, with our own scripts for the force constants and sums", "known_error": "In our tests of r²SCAN on insulators without moments, the highest optical frequency at Γ, without any longitudinal shift, was typically 1.3% from the measured one (91 crystals) and the entropy at 298 K 1.2% (62), with nine in ten within about 6 and 4%, but one soft polar mode was 30% too low."}, "notes": ["The force constants are from frozen waves at 6 distinct wavevectors, on a superlattice that is at least 10 Å across. The softest waves were calculated again with more k-points.", "The sums over the modes are given whether or not the crystal survives to each temperature, and leave out anharmonicity and thermal expansion.", "An instability between the calculated wavevectors could be missed, as could a weak one to a uniform strain.", "The Debye temperature is that of a Debye spectrum with the same mean frequency, and can lie far from the usual one, which rests on the sound waves.", "The dispersion's lines are in the reciprocal axes of the conventional cell, and run from Γ up to the wave that doubles the primitive cell. A point with * is interpolated, which is least sure for the lowest branches, and can make a real mode imaginary. Without the LO–TO splitting, its longitudinal modes may be too low at ζ = 0, and any interpolated point is less sure."], "caution": "Some of these results are doubtful; see the notes after them.", "values": {"has_imaginary_modes": false, "highest_frequency_cm-1": 266, "optical_frequencies_at_gamma_cm-1": [55, 55, 66, 66, 88, 143, 154, 160, 160, 208, 208, 221, 223, 223, 231], "frequencies_at_zone_boundary_cm-1": {"M": [24, 24, 80, 80, 82, 82, 128, 128, 138, 138, 180, 180, 197, 197, 213, 213, 245, 245], "Z": [29, 29, 42, 42, 70, 77, 77, 77, 134, 143, 157, 157, 210, 210, 221, 221, 245, 266], "A": [44, 44, 66, 66, 67, 67, 129, 129, 140, 140, 199, 199, 201, 201, 211, 211, 234, 234], "R": [49, 49, 50, 50, 81, 81, 127, 127, 132, 132, 175, 175, 214, 214, 216, 216, 231, 231], "X": [50, 50, 58, 58, 79, 79, 127, 127, 143, 143, 172, 172, 211, 211, 214, 214, 235, 235]}, "dispersion_cm-1": {"(ζ, 0, 0)": {"ζ = 0": [0, 0, 0, 55, 55, 66, 66, 88, 143, 154, 160, 160, 208, 208, 221, 223, 223, 231], "ζ = 1/8*": [20, 22, 30, 63, 65, 66, 68, 89, 144, 153, 158, 169, 208, 211, 218, 222, 224, 229], "ζ = 1/4*": [33, 43, 45, 61, 68, 83, 85, 104, 147, 151, 153, 184, 209, 214, 217, 220, 223, 228], "ζ = 3/8*": [42, 53, 56, 57, 71, 84, 106, 130, 143, 148, 157, 184, 211, 212, 213, 217, 227, 234], "ζ = 1/2": [50, 50, 58, 58, 79, 79, 127, 127, 143, 143, 172, 172, 211, 211, 214, 214, 235, 235]}, "(ζ, ζ, 0)": {"ζ = 0": [0, 0, 0, 55, 55, 66, 66, 88, 143, 154, 160, 160, 208, 208, 221, 223, 223, 231], "ζ = 1/8*": [26, 30, 39, 62, 62, 69, 81, 95, 144, 151, 167, 167, 209, 213, 216, 217, 228, 228], "ζ = 1/4*": [30, 51, 56, 59, 74, 86, 86, 144, 145, 147, 166, 175, 208, 209, 210, 211, 235, 235], "ζ = 3/8*": [26, 35, 72, 73, 79, 86, 112, 141, 143, 144, 176, 179, 201, 202, 208, 212, 242, 243], "ζ = 1/2": [24, 24, 80, 80, 82, 82, 128, 128, 138, 138, 180, 180, 197, 197, 213, 213, 245, 245]}, "(0, 0, ζ)": {"ζ = 0": [0, 0, 0, 55, 55, 66, 66, 88, 143, 154, 160, 160, 208, 208, 221, 223, 223, 231], "ζ = 1/8*": [10, 10, 22, 52, 52, 68, 68, 88, 143, 151, 159, 159, 208, 208, 221, 223, 223, 240], "ζ = 1/4*": [19, 19, 42, 48, 48, 73, 73, 87, 143, 144, 158, 158, 208, 208, 222, 222, 229, 254], "ζ = 3/8*": [26, 26, 44, 44, 60, 76, 76, 83, 136, 143, 157, 157, 209, 209, 221, 221, 240, 263], "ζ = 1/2": [29, 29, 42, 42, 70, 77, 77, 77, 134, 143, 157, 157, 210, 210, 221, 221, 245, 266]}}, "density_of_states": {"bin_width_cm-1": 20, "percent_of_modes": [0, 6, 11, 12, 7, 3, 8, 11, 5, 4, 20, 11, 2, 0]}, "mean_frequency_cm-1": 140, "mean_frequency_by_element_cm-1": {"Ba": 65, "Ca": 167, "Si": 189}, "debye_temperature_of_the_mean_frequency_K": 269, "widest_gap_cm-1": 0, "zero_point_energy_meV_per_atom": 26.1, "vibrational_free_energy_meV_per_atom": {"50 K": 25, "100 K": 19, "200 K": -5, "298 K": -41, "600 K": -194, "1000 K": -456}, "vibrational_entropy_J_per_K_mol_atoms": {"50 K": 6.5, "100 K": 15.9, "200 K": 30.1, "298 K": 39.4, "600 K": 56.4, "1000 K": 69.0}, "isochoric_heat_capacity_J_per_K_mol_atoms": {"50 K": 9.7, "100 K": 17.5, "200 K": 22.6, "298 K": 23.8, "600 K": 24.7, "1000 K": 24.8}, "isochoric_specific_heat_at_298_K_J_per_g_K": 0.348, "mean_on_site_force_constant_N_per_m": {"Ba": 41, "Ca": 72, "Si": 63}, "rms_displacement_along_one_axis_at_298_K_Å": {"Ba": 0.145, "Ca": 0.111, "Si": 0.113}, "rms_displacement_along_one_axis_at_0_K_Å": {"Ba": 0.048, "Ca": 0.054, "Si": 0.06}, "rms_displacement_by_axis_at_298_K_Å": {"Ba": {"c": 0.118, "perpendicular to c": 0.157}, "Ca": {"c": 0.123, "perpendicular to c": 0.105}, "Si": {"c": 0.109, "perpendicular to c": 0.115}}}, "structure": {"origin_choice": 2, "cell": {"a": 5.058, "c": 7.921}, "sites": [["Ba", "2c", 0.25, 0.25, 0.3632], ["Ca", "2a", 0.75, 0.25, 0], ["Si", "2c", 0.25, 0.25, 0.7825]], "relaxed_in": "r²SCAN", "starting_structure": "a calculated one from the Alexandria database"}, "ground_state": {"method": "r²SCAN", "program": "dft", "energy_above_hull_meV_per_atom": 0, "magnetic_order": "none"}, "notes_on_the_results": {"notes": ["With so small a gap the electrons are smeared by 0.15 eV, as a metal's are, which can put some of them across it.", "The band gap in r²SCAN is too small for Born charges, so the LO–TO splitting is left out near Γ, and the top of each band of modes may be too low. So may the highest frequency, and any gap between the bands may be too wide or not be real.", "The zone's boundary is listed only where a wave doubles the cell. The softest mode there has 93% of its kinetic energy on Ba, and moves the atoms mostly perpendicular to c. Ba moves furthest.", "The spectrum has no gap wider than 6 cm⁻¹.", "The remaining notes are on the crystal's structure and ground state.", "In r²SCAN, a gap as narrow as this crystal's is often half the real one, or less."]}, "run_times": {"this_property": ["r²SCAN single point, 2 runs (6 atoms): 21 s (512 k-points) and 30 s (1,200 k-points) on 4 vCPUs (AMD EPYC).", "r²SCAN single point, 21 runs: from 16 s (6 atoms, 512 k-points) to 65 s (12 atoms, 600 k-points) on 16 vCPUs (AMD EPYC), summing to 9.8 min.", "phonopy, phonon spectrum and thermal properties from given force constants (6 atoms): 1 s on 4 vCPUs (AMD EPYC).", "phonopy, phonon density of states from given force constants (6 atoms): 2 s on 4 vCPUs (AMD EPYC).", "phonopy, phonon dispersion from given force constants (6 atoms): 1 s on 4 vCPUs (AMD EPYC).", "Together these used 2.7 vCPU-hours."]}}